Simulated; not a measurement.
{"formula": "C14H21NO3Si", "space_group": "P-1", "property": "band gap", "method": {"name": "HSE06, without phonons or spin–orbit coupling, but for the values that name the coupling", "program": "dft", "known_error": ""}, "notes": ["HSE06's band edges were sought on its k-mesh, at points where the ground state's bands lie at or near their edges, and where its own levels pointed to a narrower gap. So a place that symmetry doesn't fix is usually taken from those bands, and is only rough.", "Coordinates of k are in the reciprocal axes of the conventional cell."], "structure": {"cell": {"a": 6.944, "b": 7.907, "c": 14.865, "alpha": 97.1, "beta": 96.26, "gamma": 112.82}, "sites": [["N", "2i", 0.1733, 0.1462, 0.4448], ["H", "2i", 0.0543, 0.6742, 0.2533], ["H", "2i", 0.099, 0.6947, 0.6215], ["H", "2i", 0.0759, 0.2994, 0.2585], ["H", "2i", 0.1074, 0.8812, 0.0597], ["H", "2i", 0.1167, 0.9463, 0.179], ["H", "2i", 0.1343, 0.2877, 0.106], ["H", "2i", 0.187, 0.4846, 0.8999], ["H", "2i", 0.2015, 0.7007, 0.8743], ["H", "2i", 0.1271, 0.687, 0.4403], ["H", "2i", 0.2124, 0.3968, 0.5923], ["H", "2i", 0.3023, 0.5676, 0.8044], ["H", "2i", 0.31, 0.091, 0.1225], ["H", "2i", 0.3332, 0.0227, 0.9361], ["H", "2i", 0.3249, 0.2334, 0.9137], ["H", "2i", 0.3564, 0.4558, 0.0635], ["H", "2i", 0.3166, 0.1035, 0.7145], ["H", "2i", 0.369, 0.9058, 0.7292], ["H", "2i", 0.4607, 0.9199, 0.3235], ["H", "2i", 0.4614, 0.4153, 0.2965], ["H", "2i", 0.4525, 0.8709, 0.5551], ["H", "2i", 0.4801, 0.7638, -0.0017], ["Si", "2i", 0.3907, 0.8241, 0.1544], ["C", "2i", 0.043, 0.5403, 0.2166], ["C", "2i", 0.0706, 0.4294, 0.2918], ["C", "2i", 0.1762, 0.5592, 0.8437], ["C", "2i", 0.2136, 0.9457, 0.1258], ["C", "2i", 0.2166, 0.5756, 0.1578], ["C", "2i", 0.2362, 0.4332, 0.1071], ["C", "2i", 0.2726, 0.5404, 0.36], ["C", "2i", 0.2719, 0.6697, 0.4331], ["C", "2i", 0.3557, 0.3764, 0.5858], ["C", "2i", 0.362, 0.2501, 0.5137], ["C", "2i", 0.432, 0.1674, 0.9326], ["C", "2i", 0.4427, 0.0562, 0.7307], ["C", "2i", 0.4598, 0.518, 0.3516], ["C", "2i", 0.4531, 0.7739, 0.4971], ["O", "2i", 0.0096, 0.1684, 0.4554], ["O", "2i", 0.1088, 0.6122, 0.6633], ["O", "2i", 0.1828, 0.0426, 0.3787]], "relaxed_in": "r²SCAN+rVV10", "starting_structure": "a measured one from the Crystallography Open Database"}, "values": {"band_gap_eV": 3.31, "gap_type": "indirect", "valence_top_at": "zone-boundary point k = (0, 0, 0.5)", "conduction_bottom_at": "zone-boundary point k = (0.5, 0, −0.5)", "least_direct_gap_eV": 3.35, "least_direct_gap_at": "near k = (0.23, 0.2, 0.11)", "band_gap_with_spin_orbit_eV": 3.31}, "ground_state": {"method": "r²SCAN+rVV10", "program": "dft", "energy_above_hull_meV_per_atom": 315, "band_gap_eV": 2.42, "magnetic_order": "none"}, "notes_on_the_results": {"notes": ["Spin–orbit coupling doesn't change the gap in r²SCAN on this structure, and so is taken not to change HSE06's.", "The remaining notes are on the crystal's structure and ground state.", "Its volume ends 7% smaller than in the measured structure from which it began. The calculation leaves out thermal and zero-point expansion."]}, "run_times": {"this_property": ["HSE06 single point with band energies (80 atoms, 12 k-points, bands at 8 k-points): 69 s on 32 vCPUs (Intel Xeon).", "r²SCAN single point, 2 runs (80 atoms): 11 s (18 k-points) and 36 s (72 k-points) on 16 vCPUs (Intel Xeon).", "r²SCAN single point with band energies, 3 runs (80 atoms, 18 k-points): from 29 s (bands at 38 k-points) to 50 s (bands at 96 k-points) on 16 vCPUs (Intel Xeon), summing to 1.9 min.", "r²SCAN+SOC single point with band energies (80 atoms, 18 k-points, with a search for the band edges over many further k-points): 63 s on 16 vCPUs (Intel Xeon).", "Together these used 96 vCPU-minutes.", "Of these, the runs added for a study of the band edges with spin–orbit coupling (methods run: r²SCAN, r²SCAN+SOC) used 59 vCPU-minutes.", "A calculation may also rest on runs that weren't added for it."]}}